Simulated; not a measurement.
{"material": "amorphous Zr₀.₈Er₀.₂O₁.₉ on monolayer MoS₂", "family": "amorphous insulators on monolayer channels", "design": {"channel": "MoS2", "host": "Zr", "guest": "Er", "share": 0.2, "nitrogen": 0}, "what": "one cell of amorphous Zr₀.₈Er₀.₂O₁.₉", "formula": "Er6Zr24O57", "method": "Quenched from the melt with the learned potential PET-MAD, which also gave the vibrations, and relaxed with its cell in r²SCAN (our DFT code). The gap with vibrations is from one snapshot, so its difference from the gap at rest is noisy. A gap is at Γ. It passes over one filled level for every 20 anions, and up to as many empty ones that are spread over fewer than ten atoms. The optical permittivity is from r²SCAN in VASP.", "check_against_measurements": {"summary": "This method failed its check, against 20 barriers for holes by photoemission on MoS₂ and WS₂ of one or more layers. A change of insulator was 1.31 eV off (root mean square), where 0.5 was allowed and predicting no change gives 1.28. The values were 1.0 eV off, and the worst, one each of TiO₂ and ZnO, 2.5 eV. Three changes of channel on silica were 0.95 eV off, against 0.57. Six conduction edges by internal photoemission were from 0.4 eV too low to 1.4 eV too high. These figures are from before hydrogen was tethered to the anions in the melt. The channel's gap, which the barrier for electrons subtracts, is unchecked, as are the density, the permittivity and the bonds.", "properties": {}}, "known_limit": "Where our DFT code holds a lanthanide's 4f shell in the core, it uses pslibrary's PAW files with an added f projector. That projector was set by agreement with VASP, so a repeat in VASP isn't wholly independent.", "caveats": ["The learned potential treated Er as Y. DFT has Er with its 4f shell in the core, so the edges leave out any 4f levels.", "By our own rule, a cell is partly crystallised if its cations' strongest Bragg peak is over half a perfect crystal's. Glassy ones have 0.15 to 0.4 of it, and some lie between.", "The hybrid's gaps of these glasses can miss those of real films by about 2 eV either way. Silica's is 9.9 eV against a measured 8.9 (Afanas'ev and Stesmans, 2000)."], "quench_ps": 13.8, "partly_crystallised": false, "density_g_cm3": 5.839, "optical_permittivity_zz": 4.262, "gap_ev": {"r2scan": 4.324, "hse06": 5.412, "dielectric_dependent_pbe0": 6.033, "dielectric_dependent_pbe0_with_vibrations": 5.967}, "cations": {"Er": {"anions_around": 7.667, "median_bond_angstrom": 2.328}, "Zr": {"anions_around": 6.292, "median_bond_angstrom": 2.112}}, "largest_force_left_ev_angstrom": 0.043, "structure_from_learned_potential": {"lattice_angstrom": [[10.568, 0.0, 0.0], [0.0, 10.568, 0.0], [0.0, 0.0, 10.568]], "sites_fractional": [["Er", 0.305, 0.667, 0.6461], ["O", 0.5501, 0.0099, 0.3725], ["O", 0.0181, 0.7778, 0.0657], ["Zr", 0.8107, 0.918, 0.6378], ["O", 0.492, 0.0185, 0.7974], ["O", 0.7804, 0.1239, 0.3299], ["O", 0.5658, 0.2274, 0.9599], ["O", 0.8092, 0.9387, 0.1336], ["Zr", 0.7145, 0.9319, 0.3098], ["O", 0.9439, 0.8009, 0.5525], ["O", 0.7227, 0.8382, 0.4778], ["Zr", 0.3935, 0.4268, 0.2159], ["Zr", 0.8887, 0.2513, 0.2487], ["O", 0.5639, 0.3064, 0.7164], ["Zr", 0.3909, 0.3461, 0.612], ["O", 0.4686, 0.7335, 0.5189], ["O", 0.6776, 0.5754, 0.6224], ["Zr", 0.9215, 0.1789, 0.9479], ["Zr", 0.4575, 0.1652, 0.1157], ["O", 0.2469, 0.9487, 0.9007], ["Zr", 0.8848, 0.6796, 0.3979], ["Er", 0.3949, 0.8912, 0.2591], ["O", 0.1452, 0.6825, 0.4963], ["O", 0.5932, 0.7491, 0.9666], ["O", 0.9901, 0.9921, 0.9684], ["Zr", 0.5727, 0.5897, 0.4535], ["O", 0.8069, 0.2978, 0.829], ["O", 0.356, 0.3153, 0.0549], ["O", 0.3048, 0.9463, 0.4625], ["Er", 0.8137, 0.8389, 0.9502], ["O", 0.3292, 0.7685, 0.0857], ["O", 0.4807, 0.5837, 0.2826], ["Er", 0.4871, 0.9398, 0.5861], ["O", 0.0865, 0.0742, 0.4159], ["O", 0.9966, 0.1458, 0.144], ["Zr", 0.4175, 0.8794, 0.9314], ["O", 0.5374, 0.4043, 0.482], ["Zr", 0.4768, 0.3916, 0.9], ["O", 0.2864, 0.3244, 0.3415], ["O", 0.2301, 0.5268, 0.2101], ["O", 0.7863, 0.049, 0.8656], ["Zr", 0.0918, 0.9736, 0.803], ["Zr", 0.1247, 0.3714, 0.8023], ["O", 0.8012, 0.2853, 0.5386], ["O", 0.1513, 0.5673, 0.7623], ["Zr", 0.6324, 0.1426, 0.7964], ["O", 0.4907, 0.9829, 0.0749], ["O", 0.7906, 0.6223, 0.0651], ["Zr", 0.8325, 0.4686, 0.9621], ["O", 0.0006, 0.3253, 0.3782], ["O", 0.9925, 0.3654, 0.6672], ["O", 0.5333, 0.2726, 0.2481], ["O", 0.3057, 0.4939, 0.536], ["O", 0.0143, 0.613, 0.2827], ["O", 0.7229, 0.6046, 0.3282], ["O", 0.0156, 0.3837, 0.9557], ["O", 0.3192, 0.0847, 0.2322], ["Zr", 0.7943, 0.4228, 0.6689], ["Er", 0.6169, 0.2087, 0.4465], ["O", 0.1882, 0.2552, 0.5701], ["O", 0.9188, 0.5566, 0.5439], ["Zr", 0.0011, 0.9448, 0.1662], ["Zr", 0.6115, 0.6456, 0.1363], ["O", 0.9264, 0.8685, 0.3299], ["O", 0.4381, 0.7816, 0.7639], ["Zr", 0.592, 0.6561, 0.7829], ["Zr", 0.0054, 0.667, 0.6857], ["O", 0.9662, 0.0432, 0.6384], ["O", 0.8862, 0.5626, 0.7986], ["Zr", 0.1164, 0.8771, 0.4726], ["O", 0.4971, 0.5094, 0.0554], ["O", 0.1668, 0.8475, 0.2698], ["O", 0.5912, 0.8084, 0.23], ["O", 0.6593, 0.4919, 0.8713], ["O", 0.4427, 0.5315, 0.7546], ["Zr", 0.9984, 0.2128, 0.5471], ["O", 0.3134, 0.3306, 0.7965], ["O", 0.4237, 0.1674, 0.5329], ["O", 0.815, 0.3175, 0.089], ["Zr", 0.2686, 0.1457, 0.4095], ["Zr", 0.1604, 0.6949, 0.1546], ["Er", 0.1426, 0.482, 0.4036], ["O", 0.7074, 0.8123, 0.7528], ["O", 0.1675, 0.8516, 0.6652], ["O", 0.9508, 0.8275, 0.7899], ["O", 0.0719, 0.1742, 0.8288], ["O", 0.6706, 0.0576, 0.6129]]}, "structure_after_r2scan": {"lattice_angstrom": [[10.539, -0.071, -0.081], [-0.071, 10.542, 0.193], [-0.081, 0.193, 10.512]], "sites_fractional": [["Er", 0.3058, 0.6674, 0.6456], ["O", 0.5476, 0.0164, 0.361], ["O", 0.0163, 0.7761, 0.0652], ["Zr", 0.8092, 0.9201, 0.6345], ["O", 0.4931, 0.0186, 0.7968], ["O", 0.7816, 0.1248, 0.3315], ["O", 0.5655, 0.224, 0.9607], ["O", 0.8084, 0.9355, 0.1308], ["Zr", 0.7107, 0.9342, 0.3049], ["O", 0.9408, 0.8008, 0.5514], ["O", 0.7193, 0.8473, 0.4777], ["Zr", 0.3925, 0.4254, 0.211], ["Zr", 0.8968, 0.2476, 0.2482], ["O", 0.5588, 0.3099, 0.719], ["Zr", 0.3905, 0.3411, 0.6051], ["O", 0.4662, 0.7386, 0.517], ["O", 0.6732, 0.5793, 0.6231], ["Zr", 0.9234, 0.1781, 0.9467], ["Zr", 0.4599, 0.1646, 0.1192], ["O", 0.2483, 0.9471, 0.8973], ["Zr", 0.8855, 0.6764, 0.397], ["Er", 0.3938, 0.8923, 0.26], ["O", 0.1415, 0.6781, 0.4997], ["O", 0.5932, 0.7541, 0.9671], ["O", 0.991, 0.9906, 0.9673], ["Zr", 0.5619, 0.5897, 0.4558], ["O", 0.8048, 0.298, 0.8281], ["O", 0.3553, 0.3137, 0.0529], ["O", 0.305, 0.9441, 0.4641], ["Er", 0.8151, 0.8384, 0.9507], ["O", 0.3301, 0.7686, 0.0899], ["O", 0.4771, 0.5818, 0.2801], ["Er", 0.4857, 0.941, 0.5889], ["O", 0.0861, 0.0738, 0.4182], ["O", 0.9995, 0.142, 0.143], ["Zr", 0.4196, 0.8792, 0.9317], ["O", 0.5434, 0.3987, 0.482], ["Zr", 0.477, 0.3907, 0.8977], ["O", 0.2916, 0.3263, 0.3487], ["O", 0.2267, 0.5231, 0.2105], ["O", 0.7848, 0.048, 0.8688], ["Zr", 0.0908, 0.9715, 0.8023], ["Zr", 0.1277, 0.3712, 0.8063], ["O", 0.8016, 0.2859, 0.5409], ["O", 0.1561, 0.5661, 0.7627], ["Zr", 0.6333, 0.1446, 0.7966], ["O", 0.4845, 0.9828, 0.0787], ["O", 0.7883, 0.6198, 0.0643], ["Zr", 0.8305, 0.4681, 0.9634], ["O", 0.0048, 0.3282, 0.3791], ["O", 0.9968, 0.3669, 0.6672], ["O", 0.5338, 0.2768, 0.2487], ["O", 0.322, 0.5032, 0.5277], ["O", 0.0161, 0.6101, 0.287], ["O", 0.7183, 0.6085, 0.3327], ["O", 0.0158, 0.3765, 0.9575], ["O", 0.3153, 0.0856, 0.2319], ["Zr", 0.7948, 0.4261, 0.6657], ["Er", 0.6188, 0.2077, 0.4435], ["O", 0.1925, 0.2573, 0.5676], ["O", 0.9138, 0.5575, 0.5491], ["Zr", 0.0029, 0.9421, 0.1641], ["Zr", 0.6101, 0.6468, 0.1389], ["O", 0.9283, 0.8662, 0.3289], ["O", 0.4368, 0.7862, 0.7596], ["Zr", 0.5912, 0.6588, 0.7835], ["Zr", 0.0087, 0.6703, 0.6877], ["O", 0.9656, 0.0434, 0.6389], ["O", 0.8896, 0.5598, 0.7995], ["Zr", 0.1146, 0.8752, 0.4703], ["O", 0.4991, 0.5101, 0.0534], ["O", 0.1681, 0.8474, 0.2689], ["O", 0.5857, 0.8077, 0.2326], ["O", 0.659, 0.4915, 0.8712], ["O", 0.4397, 0.5386, 0.759], ["Zr", 0.9998, 0.2173, 0.5513], ["O", 0.315, 0.3301, 0.7919], ["O", 0.4272, 0.1616, 0.5328], ["O", 0.8144, 0.3141, 0.0907], ["Zr", 0.269, 0.1427, 0.4085], ["Zr", 0.1605, 0.6944, 0.1557], ["Er", 0.1492, 0.4813, 0.4046], ["O", 0.7083, 0.8144, 0.7544], ["O", 0.1625, 0.8441, 0.6669], ["O", 0.9503, 0.8258, 0.7927], ["O", 0.0717, 0.1738, 0.8256], ["O", 0.6672, 0.0603, 0.612]]}, "run_times": ["r²SCAN and HSE06 on the channel in our DFT code, 2 runs (3 to 12 atoms): 8 to 30 s each on 16 vCPUs (AMD EPYC, Intel Xeon).", "melt, quench and vibrations of the glass with PET-MAD, 6 runs (87 atoms): 1,726 to 1,826 s each on 4 vCPUs (AMD EPYC).", "r²SCAN relaxation of the glass in our DFT code, 6 runs (87 atoms): 86 to 186 s each on 16 vCPUs (AMD EPYC).", "levels of the glass in our DFT code, once with HSE06 and twice with dielectric-dependent PBE0, 6 runs (87 atoms): 162 to 444 s each on 16 vCPUs (AMD EPYC, Intel Xeon).", "melt and quench of the film with PET-MAD, 16 runs (128 atoms): 2,053 to 2,733 s each on 4 vCPUs (AMD EPYC).", "relaxation of the sheet on the film with PET-MAD and D3, 16 runs (164 atoms): 289 to 742 s each on 4 vCPUs (AMD EPYC, Intel Xeon).", "r²SCAN+rVV10 relaxation of the stack in our DFT code, 16 runs (164 atoms): 76 to 183 s each on 16 vCPUs (AMD EPYC, Intel Xeon)."]}